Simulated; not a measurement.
{"defect": "Mg in place of Hf", "place": "0.7 Å into the amorphous HfO₂ from interface 1, amorphous InGaZn₄O₇ under amorphous HfO₂", "stack": "amorphous HfO₂ on amorphous InGaZn₄O₇", "series": ["an impurity on one Hf site of amorphous HfO₂ (at atom Hf175) in a stack of amorphous HfO₂ on amorphous InGaZn₄O₇, by its element"], "model": "The clean cell has 263 atoms and is 11.0 × 11.0 Å in the plane. It repeats 14 Å of amorphous InGaZn₄O₇ and 12 Å of amorphous HfO₂, with no vacuum. The periodic stack has 14 Å of amorphous InGaZn₄O₇ and 12 Å of amorphous HfO₂, with two abrupt interfaces and no hydrogen. Both glasses were melted and quenched together, with walls to keep their cations from mixing, on the learned potential NEP89, and then annealed on the learned potential PET-MAD, while a restraint kept the layers from polarising along the normal. This one was chosen from 10 that r²SCAN relaxed, by their energies, gaps, built-in fields and odd coordinations. r²SCAN aged it by keeping whichever of 560 local disturbances lowered it, and relaxed its atoms and its period at a fixed area. It is one model of many possible local structures.", "method": "Plane-wave PAW DFT in our DFT code, with waves that fade out about a cutoff of 510 eV and end at 561, the one k-point (¼, ¼, ¼) and 0.01 eV of Gaussian smearing. The meta-GGA r²SCAN and the screened hybrid HSE06 each relaxed all the atoms, at a fixed lattice. The learned potential PET-MAD, which knows no charge, relaxed 50 starts near this site and proposed 21 forms. Rough neutral single points, and then the relaxed states' orbitals, suggested which charges could be stable with the Fermi level between about 0.0 and 4.1 eV on HSE06's scale below. No charge past ±4 was tried, nor past ±2 in a cell that differs from the clean one only by an O atom or an added H. r²SCAN relaxed the likeliest forms, and some that were built by rule, with the charge +4, +3, +2, +1, 0, −1 or −2. In each charge that it held, it also relaxed any new form among the lowest two that another learned potential found from those forms and 32 or more distortions. That search had two rounds, whose starts and forms are counted together, repeats included. The second had more and other distortions, and handed up to twice as many forms to r²SCAN. HSE06 relaxed the lowest of them and further starts, with the charge +2, +1, 0, −1 or −2. Each charge's lowest state was then solved again, in every functional, with a free spin and a search for lower electronic states. A charge counts only if it stays at the defect. Its periodic images are removed by this study's own solution of Komsa and Pasquarello's model, with a Gaussian charge and a fitted dipole between layers of calculated permittivity, lined up at the far atoms. As a check, HSE06 relaxed each state again in a cell of twice the area, without that search. A layer's band edges are calculated apart, in the same functional on a k-mesh, and lined up by the potential at its inner atoms. They are the bulk material's, and lack a thin layer's confinement, though a monolayer's are those of the lone sheet. A crystal's have r²SCAN's shift from spin–orbit coupling, which nothing else has, and a glass's lie in the tails of its bands. No energy has vibrations or temperature.", "known_errors": "Against 10 measured levels of dangling bonds at Si and SiC under SiO₂, HSE06 was 0.58 eV off on average (28% of the gap). That failed our check, as it did no better between like cases than predicting no change. On Si its +1/0 levels were on average 0.31 eV too low (28%), and its 0/−1 levels 0.13 eV too high (12%). On SiC those of a C adatom over a second-layer C, which may not be the measured centre, were 2.01 eV too high (62%). Against 46 measured levels of main-group defects in bulk crystals, placed in the middle of such stacks' channels, HSE06 gave a value for 43, and was 0.13 eV off on average (7% of the gap). That missed our marks, but beat predicting no change between like cases. Against 24 measured levels of transition metals placed likewise, HSE06 was 0.18 eV off on average (13% of the gap). That passed our check. Against 9 measured levels in insulators, which are less surely assigned, HSE06 gave a value for 7, and was 0.54 eV off on average (8% of the insulator's calculated gap), mostly too low. That missed our marks, but beat predicting no change between like cases. Against 36 measured valence offsets at insulators, HSE06 was 0.73 eV off on average (36% of their size), mostly too low. That missed our marks, but beat predicting no change between like cases. HSE06's isotropic hyperfine couplings were a median of 22% from 9 measured ones. That missed our marks, but beat predicting no change between like cases. A 4×4 k-mesh moved r²SCAN's formation energies of seven defects by up to 0.03 eV (about 1%) in a stack on Si that is 12 Å wide, and a Si vacancy's by 0.18 eV (about 5%) in one of 11 Å. The search for forms had one round unless the method says two, and it can miss a lower one, above all in a glass. After one round, a harder search put some charge over 0.1 eV lower in r²SCAN in 18 of 70 random defects, by 0.55 eV on average (19% of those formation energies) and up to 1.3. After two, a third round did so in 8 of 50 others, by 0.47 eV on average (23% of those formation energies) and up to 1.0. A state with fewer than two unpaired electrons had our DFT code's light search for lower electronic states, and its standard one lowered none of 180 such states. In 139 defects, VASP's r²SCAN levels on the same structures differed by 0.02 eV on average (0.8% of the first layer's HSE06 gap).", "notes": ["In HSE06's charge +2 and 0 the stack's own anions have bonded to each other (O195–O243 and O210–O213), which takes two holes. A level that makes such a bond may be the stack's own, and the search reaches it beside only some defects.", "A cell of twice the area moves HSE06's energy of charge +2 by +0.15 eV and −2 by +0.32 eV, so the values aren't converged to better than that.", "In a cell of twice the area, charge −2 relaxed to other bonds, which is part of its change there.", "The defect may have further levels in its own layer's wider gap, since a charge whose orbital lies in the bands of amorphous InGaZn₄O₇ can't be kept on it here.", "In HSE06 the valence band of amorphous HfO₂ reaches into the gap of amorphous InGaZn₄O₇, to 0.27 eV, so a level or a Fermi level under that lies in that band."], "conventions": "Edges, levels and orbitals count from each functional's own valence edge of amorphous InGaZn₄O₇, where that layer comes nearest to the defect. A formation energy has the Fermi level there, and exchanges atoms with hcp Mg and hcp Hf. A solid element has its r²SCAN structure, a dense k-mesh, and no spin unless it's Cr, Mn, Fe, Co or Ni. A hybrid's energy for a metal is a doubtful zero, as the program often warned there of an unstable state, and its search lowered Co and Ni by 0.1 to 0.3 eV an atom. Atoms keep their numbers in the clean stack. The near atoms' places count from the defect's centre, with z across the layers. Each is at its periodic image nearest that, so a bond may cross the cell's edge. An IAO charge is an atom's charge in our DFT code's intrinsic atomic orbitals. A distortion includes any shift of whole layers against each other, which so small a cell can exaggerate.", "the_site_in_the_clean_stack_in_HSE06": {"atoms": [{"atom": "Hf175", "bonds_angstrom": ["O 1.939", "O 1.977", "O 2.015", "O 2.046", "O 2.187"], "iao_charge": 1.47}]}, "band_edges_eV": {"HSE06": {"amorphous InGaZn₄O₇": {"valence": 0.0, "conduction": 2.47}, "amorphous HfO₂": {"valence": 0.27, "conduction": 5.83}}, "HISS": {"amorphous InGaZn₄O₇": {"valence": 0.0, "conduction": 3.4}, "amorphous HfO₂": {"valence": 0.32, "conduction": 6.67}}, "TASK": {"amorphous InGaZn₄O₇": {"valence": 0.0, "conduction": 2.25}, "amorphous HfO₂": {"valence": 0.09, "conduction": 5.41}}, "r²SCAN": {"amorphous InGaZn₄O₇": {"valence": 0.0, "conduction": 1.32}, "amorphous HfO₂": {"valence": 0.13, "conduction": 4.58}}}, "lowest held charges as the Fermi level rises through the gap of amorphous InGaZn₄O₇": {"HSE06": ["+2", "0", "−2"], "HISS": ["+2", "0", "−2"], "TASK": ["+2", "0", "−2"], "r²SCAN": ["+2", "0", "−2"]}, "charge_transition_levels": [{"charges": "+2/+1", "eV": {"HSE06": 1.76, "HISS": 2.36, "TASK": 0.54, "r²SCAN": 0.61}, "against amorphous InGaZn₄O₇": {"in the gap": ["HSE06", "HISS", "TASK", "r²SCAN"]}, "in_HSE06": {"both_charges_can_be_the_lowest": false, "mass_weighted_distortion_angstrom_root_u": 9.0, "note": "The two charges differ in their bonds, so the distortion and any relaxation energy include that rebonding, which may have a barrier.", "from the edges of amorphous InGaZn₄O₇, eV": {"over_valence": 1.76, "under_conduction": 0.71}, "from the edges of amorphous HfO₂, eV": {"over_valence": 1.49, "under_conduction": 4.07}, "eV in a cell of twice the area": 1.7}}, {"charges": "+2/0", "eV": {"HSE06": 1.5, "HISS": 2.02, "TASK": 0.33, "r²SCAN": 0.53}, "against amorphous InGaZn₄O₇": {"in the gap": ["HSE06", "HISS", "TASK", "r²SCAN"]}, "in_HSE06": {"both_charges_can_be_the_lowest": true, "note": "The two charges differ in their bonds, so the distortion and any relaxation energy include that rebonding, which may have a barrier.", "from the edges of amorphous InGaZn₄O₇, eV": {"over_valence": 1.5, "under_conduction": 0.98}, "from the edges of amorphous HfO₂, eV": {"over_valence": 1.22, "under_conduction": 4.33}, "eV in a cell of twice the area": 1.43}}, {"charges": "+1/0", "eV": {"HSE06": 1.23, "HISS": 1.68, "TASK": 0.11, "r²SCAN": 0.45}, "against amorphous InGaZn₄O₇": {"in the gap": ["HSE06", "HISS", "TASK", "r²SCAN"]}, "in_HSE06": {"both_charges_can_be_the_lowest": false, "mass_weighted_distortion_angstrom_root_u": 17.9, "note": "The two charges differ in their bonds, so the distortion and any relaxation energy include that rebonding, which may have a barrier.", "from the edges of amorphous InGaZn₄O₇, eV": {"over_valence": 1.23, "under_conduction": 1.25}, "from the edges of amorphous HfO₂, eV": {"over_valence": 0.95, "under_conduction": 4.6}, "at the fixed atoms of charge +1": {"vertical_level_eV": 3.13, "relaxation_energy_eV": 1.9}, "eV in a cell of twice the area": 1.16}}, {"charges": "0/−1", "eV": {"HSE06": 1.88, "HISS": 2.48, "TASK": 0.75, "r²SCAN": 0.76}, "against amorphous InGaZn₄O₇": {"in the gap": ["HSE06", "HISS", "TASK", "r²SCAN"]}, "in_HSE06": {"both_charges_can_be_the_lowest": false, "note": "The two charges differ in their bonds, so the distortion and any relaxation energy include that rebonding, which may have a barrier.", "from the edges of amorphous InGaZn₄O₇, eV": {"over_valence": 1.88, "under_conduction": 0.59}, "from the edges of amorphous HfO₂, eV": {"over_valence": 1.61, "under_conduction": 3.95}, "at the fixed atoms of charge −1": {"vertical_level_eV": 0.22, "relaxation_energy_eV": 1.67}, "eV in a cell of twice the area": 1.9}}, {"charges": "0/−2", "eV": {"HSE06": 1.7, "HISS": 2.2, "TASK": 0.68, "r²SCAN": 0.75}, "against amorphous InGaZn₄O₇": {"in the gap": ["HSE06", "HISS", "TASK", "r²SCAN"]}, "in_HSE06": {"both_charges_can_be_the_lowest": true, "mass_weighted_distortion_angstrom_root_u": 20.3, "note": "The two charges differ in their bonds, so the distortion and any relaxation energy include that rebonding, which may have a barrier.", "from the edges of amorphous InGaZn₄O₇, eV": {"over_valence": 1.7, "under_conduction": 0.78}, "from the edges of amorphous HfO₂, eV": {"over_valence": 1.42, "under_conduction": 4.13}, "eV in a cell of twice the area": 1.85}}, {"charges": "−1/−2", "eV": {"HSE06": 1.51, "HISS": 1.92, "TASK": 0.62, "r²SCAN": 0.74}, "against amorphous InGaZn₄O₇": {"in the gap": ["HSE06", "HISS", "TASK", "r²SCAN"]}, "in_HSE06": {"both_charges_can_be_the_lowest": false, "mass_weighted_distortion_angstrom_root_u": 16.8, "note": "The two charges differ in their bonds, so the distortion and any relaxation energy include that rebonding, which may have a barrier.", "from the edges of amorphous InGaZn₄O₇, eV": {"over_valence": 1.51, "under_conduction": 0.96}, "from the edges of amorphous HfO₂, eV": {"over_valence": 1.24, "under_conduction": 4.31}, "at the fixed atoms of charge −1": {"vertical_level_eV": 3.28, "relaxation_energy_eV": 1.76}, "eV in a cell of twice the area": 1.8}}], "U = E(q+1) + E(q−1) − 2E(q), in eV, by q": {"+1": {"HSE06": -0.53, "HISS": -0.68, "TASK": -0.43, "r²SCAN": -0.16}, "0": {"HSE06": 0.65, "HISS": 0.8, "TASK": 0.64, "r²SCAN": 0.32}, "−1": {"HSE06": -0.37, "HISS": -0.57, "r²SCAN": -0.02}}, "charge_states": [{"charge": "+2", "formation_energy_eV": {"HSE06": 2.76, "HISS": 2.0, "r²SCAN": 4.82}, "in_HSE06": {"net_spin_moment_mu_B": 0, "atoms": [{"atom": "Mg264", "bonds_angstrom": {"O236": 1.932, "O243": 2.05, "O220": 2.055, "O210": 2.082, "O195": 2.142}, "iao_charge": 1.63}, {"atom": "Zn36", "bonds_angstrom": {"O68": 1.98, "O220": 1.994, "O97": 2.029, "O190": 2.067}, "bond_angles_degrees": [80.2, 89.2, 106.0, 106.5, 132.4, 149.0], "iao_charge": 1.48, "iao_charge_in_the_clean_stack": 1.49}, {"atom": "O243", "bonds_angstrom": {"O195": 1.454, "Mg264": 2.05, "Hf174": 2.205}, "bond_angles_degrees": [73.1, 107.6, 136.0], "iao_charge": -0.66, "iao_charge_in_the_clean_stack": -0.95}, {"atom": "Zn37", "bonds_angstrom": {"O220": 1.978, "O137": 1.981, "O117": 1.992, "O127": 2.031}, "bond_angles_degrees": [98.9, 100.5, 104.3, 112.3, 115.5, 122.8], "iao_charge": 1.48, "iao_charge_in_the_clean_stack": 1.5}, {"atom": "O210", "bonds_angstrom": {"O213": 1.474, "Mg264": 2.082, "Hf182": 2.146}, "bond_angles_degrees": [69.7, 132.9, 140.5], "iao_charge": -0.55, "iao_charge_in_the_clean_stack": -0.84}, {"atom": "O70", "bonds_angstrom": {"Hf177": 2.041, "Hf151": 2.207, "Hf157": 2.283}, "bond_angles_degrees": [102.9, 103.1, 140.0], "iao_charge": -0.83, "iao_charge_in_the_clean_stack": -0.83}, {"atom": "Hf153", "bonds_angstrom": {"O69": 2.006, "O115": 2.014, "O184": 2.083, "O194": 2.093, "O200": 2.281, "O224": 2.348, "O94": 2.463}, "iao_charge": 1.54, "iao_charge_in_the_clean_stack": 1.52}, {"atom": "O75", "bonds_angstrom": {"Hf171": 2.034, "Hf159": 2.077, "Hf163": 2.115}, "bond_angles_degrees": [107.6, 110.4, 125.2], "iao_charge": -0.77, "iao_charge_in_the_clean_stack": -0.8}], "new_bonds_angstrom": {"O94–Hf153": 2.46, "O133–Hf144": 2.31, "Hf158–O200": 2.31, "Hf179–O198": 2.7, "O195–O243": 1.45, "O195–Mg264": 2.14, "O210–O213": 1.47, "O210–Mg264": 2.08, "O220–Mg264": 2.06, "O236–Mg264": 1.93, "O243–Mg264": 2.05}, "broken_bonds_angstrom": {"Zn36–O243": 2.42, "Zn37–O210": 3.39, "O70–Hf153": 2.87, "O75–Hf165": 3.11, "O119–Hf171": 3.16, "Hf144–O200": 3.55, "Hf158–O195": 3.15}, "largest_move_of_a_host_atom_angstrom": {"within 5 Å": 1.01, "beyond": 0.85}, "included_correction_for_periodic_images_eV": 0.03, "near_atoms_angstrom": {"Mg264": [-0.29, -0.21, -0.17], "O243": [1.66, 0.4, -0.33], "O195": [1.28, 0.57, 1.06], "O236": [-1.26, 1.44, -0.46], "O210": [-0.24, -1.6, 1.39], "O220": [-0.24, -1.09, -2.02], "Zn36": [1.46, -0.27, -2.65], "O131": [-2.84, -1.35, 0.07], "O213": [0.71, -1.83, 2.49], "Zn24": [-0.63, 2.49, -1.99], "O190": [2.51, -1.73, -1.64], "Zn37": [-0.23, -3.04, -1.68], "O68": [1.09, 1.65, -2.95], "Hf158": [-0.49, -0.34, 3.5], "Zn29": [2.28, 2.31, -1.51], "Zn35": [-1.47, -0.28, -3.28], "O191": [1.95, 3.07, 0.25], "Hf174": [3.64, -0.58, -0.37], "Hf150": [2.44, 2.03, 1.97], "O117": [0.83, -3.86, -0.2], "Hf182": [0.01, -3.7, 1.72], "O127": [-2.03, -3.86, -1.27], "O97": [2.79, -0.8, -4.09], "O137": [0.45, -4.07, -3.23], "O200": [-0.92, 1.36, 4.99], "O194": [-0.52, -1.08, 5.33], "Hf159": [0.64, 2.78, 4.83], "Hf163": [2.97, 0.33, 4.82], "O115": [-3.39, 0.8, 5.24], "O75": [2.07, 1.83, 6.0], "Hf153": [-2.0, -0.07, 6.41], "O184": [-3.19, -1.68, 5.84], "Hf157": [-4.94, -0.78, 5.3], "O94": [0.12, 0.15, 7.65], "O224": [-1.43, -1.85, 7.83], "Hf171": [1.38, 1.59, 7.9], "O69": [-2.13, 1.3, 7.87], "O70": [-4.63, -0.34, 7.52], "Hf177": [5.1, 1.22, 7.86], "Hf151": [-4.6, -1.38, 9.46]}}, "change of HSE06's formation energy in a cell of twice the area, eV": 0.15}, {"charge": "+1", "formation_energy_eV": {"HSE06": 4.52, "HISS": 4.36, "r²SCAN": 5.43}, "in_HSE06": {"net_spin_moment_mu_B": 1, "atoms": [{"atom": "Mg264", "bonds_angstrom": {"O236": 1.943, "O210": 1.982, "O220": 2.034, "O243": 2.052}, "bond_angles_degrees": [88.4, 94.5, 102.6, 105.1, 117.8, 134.7], "iao_charge": 1.62}, {"atom": "O213", "bonds_angstrom": {"Hf182": 2.062, "Hf158": 2.088}, "bond_angles_degrees": [109.5], "iao_charge": -0.55, "iao_charge_in_the_clean_stack": -0.74}, {"atom": "O210", "bonds_angstrom": {"Mg264": 1.982, "Hf182": 2.077, "Hf158": 2.165}, "bond_angles_degrees": [106.0, 111.6, 141.7], "iao_charge": -0.8, "iao_charge_in_the_clean_stack": -0.84}, {"atom": "Zn29", "bonds_angstrom": {"O191": 1.932, "O68": 1.98, "O116": 2.012, "O122": 2.151}, "bond_angles_degrees": [82.6, 95.4, 108.9, 114.1, 119.3, 130.1], "iao_charge": 1.49, "iao_charge_in_the_clean_stack": 1.49}, {"atom": "O243", "bonds_angstrom": {"O195": 1.446, "Mg264": 2.052, "Hf174": 2.19}, "bond_angles_degrees": [89.1, 114.4, 146.0], "iao_charge": -0.62, "iao_charge_in_the_clean_stack": -0.95}, {"atom": "Zn36", "bonds_angstrom": {"O68": 1.963, "O220": 1.997, "O190": 2.026, "O97": 2.054}, "bond_angles_degrees": [80.3, 89.0, 106.0, 107.8, 128.9, 149.7], "iao_charge": 1.48, "iao_charge_in_the_clean_stack": 1.49}, {"atom": "Zn37", "bonds_angstrom": {"O117": 1.984, "O137": 1.987, "O220": 1.99, "O127": 2.025}, "bond_angles_degrees": [99.8, 101.1, 104.1, 109.7, 114.1, 125.4], "iao_charge": 1.48, "iao_charge_in_the_clean_stack": 1.5}, {"atom": "O70", "bonds_angstrom": {"Hf177": 2.023, "Hf151": 2.162, "Hf157": 2.293}, "bond_angles_degrees": [103.1, 103.9, 141.8], "iao_charge": -0.81, "iao_charge_in_the_clean_stack": -0.83}], "new_bonds_angstrom": {"O94–Hf153": 2.5, "O133–Hf144": 2.38, "Hf158–O210": 2.16, "O195–O243": 1.45, "O210–Mg264": 1.98, "O220–Mg264": 2.03, "O236–Mg264": 1.94, "O243–Mg264": 2.05}, "broken_bonds_angstrom": {"Zn29–O243": 2.93, "Zn36–O243": 2.66, "Zn37–O210": 3.31, "O70–Hf153": 3.02, "O75–Hf165": 3.0, "O119–Hf171": 3.12, "Hf144–O200": 3.16}, "largest_move_of_a_host_atom_angstrom": {"within 5 Å": 0.93, "beyond": 0.56}, "hirshfeld_spins": {"O213": 0.59, "O210": 0.36}, "hyperfine_couplings_MHz": [{"atom": "O213", "isotope": "O-17", "isotropic": -39.6, "principal_values": [-241.0, 59.8, 62.2]}, {"atom": "O210", "isotope": "O-17", "isotropic": -55.7, "principal_values": [-185.0, 8.3, 9.5]}, {"atom": "Hf182", "isotope": "Hf-177", "isotropic": -27.8, "principal_values": [-28.4, -27.6, -27.4]}, {"atom": "O258", "isotope": "O-17", "isotropic": -5.5, "principal_values": [-12.3, -2.1, -2.1]}], "included_correction_for_periodic_images_eV": 0.0, "near_atoms_angstrom": {"Mg264": [-0.49, -0.37, -0.22], "O243": [1.5, 0.07, 0.01], "O195": [1.23, 0.49, 1.37], "O236": [-1.29, 1.38, -0.47], "O210": [-0.33, -1.62, 1.31], "O220": [-0.27, -1.13, -2.09], "Zn36": [1.44, -0.24, -2.63], "O131": [-2.84, -1.35, 0.04], "Zn24": [-0.66, 2.47, -1.97], "Hf158": [-0.29, -0.57, 3.2], "O190": [2.46, -1.69, -1.65], "Zn37": [-0.21, -3.07, -1.67], "O68": [1.06, 1.66, -2.92], "O191": [1.91, 3.01, 0.24], "Hf174": [3.56, -0.59, -0.33], "Zn35": [-1.51, -0.29, -3.31], "Zn29": [2.28, 2.42, -1.56], "Hf150": [2.43, 2.04, 2.0], "O213": [0.98, -2.22, 2.95], "O117": [0.85, -3.9, -0.21], "Hf182": [0.06, -3.62, 1.75], "O116": [3.77, 1.1, -1.88], "O127": [-2.03, -3.88, -1.28], "O97": [2.77, -0.79, -4.1], "O137": [0.44, -4.08, -3.25], "O122": [2.45, 4.01, -2.99], "Hf157": [-4.94, -0.79, 5.29], "O70": [-4.66, -0.38, 7.53], "Hf177": [5.13, 1.2, 7.86], "Hf151": [-4.58, -1.39, 9.44]}}, "change of HSE06's formation energy in a cell of twice the area, eV": 0.09, "higher_forms_without_the_electronic_search": {"r²SCAN": [{"eV_higher": 0.22, "net_spin_moment_mu_B": 1, "new_bonds_angstrom": {"O195–Mg264": 2.04, "O210–O213": 1.51, "O210–Mg264": 2.12, "O220–Mg264": 2.28, "O236–Mg264": 1.96, "O243–Mg264": 1.98}, "broken_bonds_angstrom": {"Zn37–O210": 3.21}}, {"eV_higher": 0.64, "net_spin_moment_mu_B": 1, "new_bonds_angstrom": {"Hf158–O210": 2.29, "O195–Mg264": 2.06, "O210–Mg264": 2.02, "O220–Mg264": 2.26, "O236–Mg264": 1.97, "O243–Mg264": 1.99}, "broken_bonds_angstrom": {"Zn37–O210": 3.06, "Hf164–O233": 2.85}}]}}, {"charge": "0", "formation_energy_eV": {"HSE06": 5.75, "HISS": 6.05, "r²SCAN": 5.87}, "in_HSE06": {"net_spin_moment_mu_B": 0, "atoms": [{"atom": "Mg264", "bonds_angstrom": {"O243": 1.941, "O236": 1.967, "O195": 2.043, "O210": 2.145, "O220": 2.302}, "iao_charge": 1.61}, {"atom": "Zn37", "bonds_angstrom": {"O220": 1.948, "O117": 1.993, "O137": 2.024, "O127": 2.052}, "bond_angles_degrees": [97.9, 99.4, 101.7, 111.8, 116.5, 125.8], "iao_charge": 1.48, "iao_charge_in_the_clean_stack": 1.5}, {"atom": "O210", "bonds_angstrom": {"O213": 1.481, "Hf182": 2.125, "Mg264": 2.145}, "bond_angles_degrees": [69.0, 125.9, 152.0], "iao_charge": -0.52, "iao_charge_in_the_clean_stack": -0.84}], "new_bonds_angstrom": {"O195–Mg264": 2.04, "O210–O213": 1.48, "O210–Mg264": 2.14, "O220–Mg264": 2.3, "O236–Mg264": 1.97, "O243–Mg264": 1.94}, "broken_bonds_angstrom": {"Zn37–O210": 3.25}, "largest_move_of_a_host_atom_angstrom": {"within 5 Å": 0.92, "beyond": 0.18}, "included_correction_for_periodic_images_eV": 0.0, "near_atoms_angstrom": {"Mg264": [0.0, 0.0, 0.0], "O243": [1.79, 0.32, -0.68], "O236": [-1.24, 1.46, -0.44], "O195": [0.63, 0.71, 1.81], "O210": [-0.15, -1.7, 1.3], "O220": [-0.24, -1.11, -2.0], "Zn36": [1.46, -0.28, -2.58], "Zn24": [-0.6, 2.47, -2.01], "O213": [0.73, -1.98, 2.46], "O131": [-2.95, -1.4, 0.07], "Hf158": [-0.4, -0.36, 3.29], "Zn29": [2.27, 2.13, -1.5], "Zn37": [-0.25, -3.03, -1.66], "Hf150": [2.21, 1.89, 1.92], "O191": [1.89, 2.99, 0.22], "Zn35": [-1.43, -0.29, -3.25], "O68": [1.07, 1.7, -3.04], "O117": [0.78, -3.97, -0.23], "Hf182": [-0.05, -3.78, 1.69], "O127": [-2.08, -3.88, -1.29], "O137": [0.38, -4.09, -3.26]}}, "change of HSE06's formation energy in a cell of twice the area, eV": 0.02, "higher_forms_without_the_electronic_search": {"HSE06": [{"eV_higher": 0.19, "net_spin_moment_mu_B": 0, "new_bonds_angstrom": {"Zn46–O245": 2.28, "Hf158–O210": 2.13, "Hf168–O210": 2.37, "O195–O243": 1.45, "O210–Mg264": 1.93, "O220–Mg264": 2.03, "O236–Mg264": 1.93, "O243–Mg264": 2.03}, "broken_bonds_angstrom": {"Zn29–O243": 3.15, "Zn36–O243": 2.84, "Zn37–O210": 3.46, "Hf168–O218": 3.28}}], "r²SCAN": [{"eV_higher": 0.16, "net_spin_moment_mu_B": 0, "new_bonds_angstrom": {"Zn46–O245": 2.3, "Hf158–O210": 2.14, "Hf168–O210": 2.35, "O195–O243": 1.48, "O210–Mg264": 1.94, "O220–Mg264": 2.03, "O236–Mg264": 1.94, "O243–Mg264": 2.03}, "broken_bonds_angstrom": {"Zn29–O243": 3.17, "Zn36–O243": 2.84, "Zn37–O210": 3.47, "Hf168–O218": 3.28}}, {"eV_higher": 0.2, "net_spin_moment_mu_B": 0, "new_bonds_angstrom": {"O94–Hf153": 2.58, "O133–Hf144": 2.46, "Hf158–O210": 2.1, "Hf171–O202": 2.76, "O195–O243": 1.48, "O210–Mg264": 1.92, "O220–Mg264": 2.04, "O236–Mg264": 1.94, "O243–Mg264": 2.08}, "broken_bonds_angstrom": {"Zn29–O243": 3.02, "Zn36–O243": 2.69, "Zn37–O210": 3.26, "O70–Hf153": 2.98, "O119–Hf171": 3.13, "Hf144–O200": 2.97}}, {"eV_higher": 0.43, "net_spin_moment_mu_B": 2, "new_bonds_angstrom": {"Hf158–O210": 2.32, "O195–Mg264": 2.04, "O210–Mg264": 2.0, "O220–Mg264": 2.28, "O236–Mg264": 1.98, "O243–Mg264": 1.99}, "broken_bonds_angstrom": {"Zn37–O210": 3.03}}, {"eV_higher": 0.85, "net_spin_moment_mu_B": 0, "new_bonds_angstrom": {"O82–Hf152": 2.75, "Hf158–O210": 2.22, "O195–O210": 1.48, "O210–Mg264": 2.09, "O220–Mg264": 2.12, "O236–Mg264": 1.91, "O243–Mg264": 1.94}, "broken_bonds_angstrom": {"Zn37–O210": 4.99, "Hf150–O196": 2.87, "Hf158–O195": 2.9, "Hf182–O210": 4.35}}, {"eV_higher": 1.1, "net_spin_moment_mu_B": 0, "new_bonds_angstrom": {"Zn59–O122": 2.3, "O195–Mg264": 2.04, "O210–Mg264": 1.98, "O220–Mg264": 2.29, "O236–Mg264": 1.98, "O243–Mg264": 1.98}}]}}, {"charge": "−1", "formation_energy_eV": {"HSE06": 7.63, "HISS": 8.53, "r²SCAN": 6.64}, "in_HSE06": {"net_spin_moment_mu_B": 1, "atoms": [{"atom": "Mg264", "bonds_angstrom": {"O243": 1.954, "O236": 1.98, "O210": 2.023, "O195": 2.052, "O220": 2.321}, "iao_charge": 1.61}, {"atom": "O213", "bonds_angstrom": {"Hf182": 2.037, "Hf158": 2.068}, "bond_angles_degrees": [113.4], "iao_charge": -0.6, "iao_charge_in_the_clean_stack": -0.74}, {"atom": "O210", "bonds_angstrom": {"Mg264": 2.023, "Hf182": 2.083, "Hf158": 2.287}, "bond_angles_degrees": [97.6, 103.3, 151.8], "iao_charge": -0.77, "iao_charge_in_the_clean_stack": -0.84}, {"atom": "Zn37", "bonds_angstrom": {"O220": 1.954, "O117": 1.987, "O137": 2.03, "O127": 2.052}, "bond_angles_degrees": [98.6, 99.2, 100.7, 107.5, 117.1, 129.0], "iao_charge": 1.48, "iao_charge_in_the_clean_stack": 1.5}], "new_bonds_angstrom": {"Zn59–O122": 2.28, "Hf158–O210": 2.29, "O195–Mg264": 2.05, "O210–Mg264": 2.02, "O220–Mg264": 2.32, "O236–Mg264": 1.98, "O243–Mg264": 1.95}, "broken_bonds_angstrom": {"Zn37–O210": 3.11}, "largest_move_of_a_host_atom_angstrom": {"within 5 Å": 0.88, "beyond": 0.64}, "hirshfeld_spins": {"O213": 0.49, "O210": 0.47}, "hyperfine_couplings_MHz": [{"atom": "O210", "isotope": "O-17", "isotropic": -52.3, "principal_values": [-216.4, 28.7, 30.7]}, {"atom": "O213", "isotope": "O-17", "isotropic": -38.5, "principal_values": [-209.5, 45.9, 48.1]}, {"atom": "Hf182", "isotope": "Hf-177", "isotropic": -29.0, "principal_values": [-29.6, -29.0, -28.3]}, {"atom": "O258", "isotope": "O-17", "isotropic": -5.6, "principal_values": [-12.1, -2.4, -2.4]}], "included_correction_for_periodic_images_eV": 0.04, "near_atoms_angstrom": {"Mg264": [-0.03, 0.0, 0.01], "O243": [1.77, 0.34, -0.67], "O236": [-1.22, 1.51, -0.46], "O210": [-0.35, -1.6, 1.21], "O195": [0.68, 0.71, 1.8], "O220": [-0.24, -1.05, -2.05], "Zn36": [1.45, -0.2, -2.58], "Hf158": [-0.32, -0.48, 3.21], "O131": [-2.98, -1.39, 0.04], "Zn24": [-0.58, 2.53, -2.02], "Zn37": [-0.23, -2.95, -1.59], "Zn29": [2.28, 2.11, -1.37], "Hf150": [2.22, 1.91, 1.94], "Zn35": [-1.44, -0.26, -3.28], "O191": [1.88, 3.05, 0.27], "O68": [1.16, 1.85, -2.99], "O213": [0.85, -2.17, 2.96], "O117": [0.81, -3.89, -0.18], "Hf182": [0.0, -3.58, 1.76], "O127": [-2.05, -3.84, -1.28], "O137": [0.36, -3.98, -3.24]}}, "change of HSE06's formation energy in a cell of twice the area, eV": 0.04, "higher_forms_without_the_electronic_search": {"r²SCAN": [{"eV_higher": 0.3, "net_spin_moment_mu_B": 1, "new_bonds_angstrom": {"In14–O220": 2.48, "O195–Mg264": 1.95, "O210–Mg264": 1.93, "O236–Mg264": 1.96, "O243–Mg264": 1.97}, "broken_bonds_angstrom": {"Zn37–O137": 2.85, "Hf150–O196": 2.87}}, {"eV_higher": 0.41, "net_spin_moment_mu_B": 1, "new_bonds_angstrom": {"Zn59–O122": 2.24, "Hf158–O210": 2.17, "O210–Mg264": 1.94, "O220–Mg264": 2.12, "O236–Mg264": 1.96, "O243–Mg264": 1.99}, "broken_bonds_angstrom": {"Zn37–O210": 3.18, "Hf150–O196": 2.86, "Hf182–O192": 2.89}}]}}, {"charge": "−2", "formation_energy_eV": {"HSE06": 9.14, "HISS": 10.45, "r²SCAN": 7.37}, "in_HSE06": {"net_spin_moment_mu_B": 0, "atoms": [{"atom": "Mg264", "bonds_angstrom": {"O236": 1.935, "O243": 1.949, "O195": 1.953, "O210": 1.966}, "bond_angles_degrees": [88.7, 92.3, 110.2, 114.4, 115.6, 129.8], "iao_charge": 1.62}, {"atom": "Zn32", "bonds_angstrom": {"O190": 1.965, "O241": 1.991, "O117": 2.043, "O81": 2.05}, "bond_angles_degrees": [87.1, 94.4, 99.6, 115.7, 120.5, 135.8], "iao_charge": 1.51, "iao_charge_in_the_clean_stack": 1.52}, {"atom": "O92", "bonds_angstrom": {"Ga9": 1.824, "Zn53": 1.938, "In14": 2.098}, "bond_angles_degrees": [104.3, 109.6, 141.8], "iao_charge": -1.0, "iao_charge_in_the_clean_stack": -1.02}, {"atom": "Zn34", "bonds_angstrom": {"O78": 1.951, "O240": 1.989, "O83": 2.041, "O101": 2.132}, "bond_angles_degrees": [81.5, 85.8, 91.6, 102.9, 106.0, 167.1], "iao_charge": 1.51, "iao_charge_in_the_clean_stack": 1.5}, {"atom": "O91", "bonds_angstrom": {"Ga9": 1.865, "Zn46": 2.019, "Hf169": 2.102}, "bond_angles_degrees": [98.1, 109.4, 144.7], "iao_charge": -0.99, "iao_charge_in_the_clean_stack": -1.05}, {"atom": "Zn37", "bonds_angstrom": {"O220": 1.945, "O117": 1.988, "O127": 2.026, "O137": 2.089}, "bond_angles_degrees": [91.4, 97.3, 100.0, 111.0, 122.1, 129.4], "iao_charge": 1.48, "iao_charge_in_the_clean_stack": 1.5}, {"atom": "O210", "bonds_angstrom": {"Mg264": 1.966, "Hf182": 2.101, "Hf168": 2.285, "Hf158": 2.314}, "bond_angles_degrees": [88.1, 91.9, 93.9, 107.3, 118.9, 133.7], "iao_charge": -0.97, "iao_charge_in_the_clean_stack": -0.84}, {"atom": "Zn59", "bonds_angstrom": {"O132": 1.961, "O140": 2.048, "O124": 2.053, "O122": 2.059}, "bond_angles_degrees": [85.3, 93.5, 98.2, 122.2, 125.9, 132.9], "iao_charge": 1.51, "iao_charge_in_the_clean_stack": 1.5}], "new_bonds_angstrom": {"Ga3–O67": 2.17, "Zn34–O83": 2.04, "Zn59–O122": 2.06, "O77–Hf182": 2.45, "O82–Hf152": 2.65, "Hf158–O210": 2.31, "Hf168–O210": 2.29, "O195–Mg264": 1.95, "O210–Mg264": 1.97, "O236–Mg264": 1.93, "O243–Mg264": 1.95}, "broken_bonds_angstrom": {"Zn32–O92": 3.03, "Zn34–O91": 2.38, "Zn37–O210": 3.45, "Zn59–O83": 2.64, "Hf150–O196": 3.04, "Hf168–O218": 3.3, "Hf182–O192": 3.18, "Hf182–O199": 2.92}, "largest_move_of_a_host_atom_angstrom": {"within 5 Å": 1.38, "beyond": 0.78}, "included_correction_for_periodic_images_eV": 0.09, "near_atoms_angstrom": {"Mg264": [-0.02, 0.32, 0.29], "O243": [1.67, 0.3, -0.69], "O210": [-0.91, -1.13, 1.28], "O236": [-1.22, 1.63, -0.47], "O195": [0.87, 0.84, 1.95], "O220": [-0.13, -1.3, -2.53], "Zn36": [1.4, -0.12, -2.61], "Zn24": [-0.59, 2.55, -2.07], "Zn29": [2.25, 2.13, -1.33], "Hf158": [-0.21, -0.36, 3.35], "Zn37": [-0.34, -2.98, -1.58], "O131": [-3.06, -1.51, -0.19], "Hf182": [-0.33, -3.06, 1.88], "O191": [1.8, 3.12, 0.26], "O190": [2.57, -2.03, -1.62], "O117": [0.58, -3.62, 0.07], "Hf168": [-3.11, -0.88, 1.85], "Zn35": [-1.45, -0.29, -3.42], "O68": [1.17, 1.9, -2.99], "Hf150": [2.39, 2.09, 1.97], "O213": [0.83, -2.02, 3.06], "O81": [3.51, -2.02, 0.99], "Zn32": [2.59, -3.4, -0.22], "O127": [-2.15, -3.85, -1.34], "In14": [1.92, -2.78, -3.59], "O78": [-2.95, 3.86, -1.34], "O137": [0.26, -4.07, -3.25], "Zn46": [5.19, 2.14, -1.0], "O241": [2.88, -5.32, -0.68], "O92": [3.49, -4.06, -3.04], "Zn53": [4.92, -3.02, -2.24], "O122": [2.54, 4.47, -3.71], "O91": [4.88, 4.07, -1.49], "O101": [-3.78, 3.16, -4.34], "Zn34": [-4.15, 4.51, -2.74], "Ga9": [3.83, 5.23, -2.51], "O240": [-3.16, -5.03, -3.66], "Hf169": [5.23, 4.92, 0.4], "O132": [2.87, -3.6, -5.63], "O124": [2.13, 3.99, -6.43], "O83": [5.28, 5.02, -3.93], "Zn59": [3.13, 5.47, -5.41], "O140": [4.86, 5.45, -6.51]}}, "change of HSE06's formation energy in a cell of twice the area, eV": 0.32, "higher_forms_without_the_electronic_search": {"HSE06": [{"eV_higher": 0.07, "net_spin_moment_mu_B": 0, "new_bonds_angstrom": {"In14–O220": 2.47, "In21–O137": 2.2, "Zn64–O97": 2.21, "O195–Mg264": 1.94, "O210–Mg264": 1.95, "O236–Mg264": 1.96, "O243–Mg264": 1.94}, "broken_bonds_angstrom": {"Zn37–O137": 2.98, "Zn64–O109": 2.73, "Hf150–O196": 2.98}}], "r²SCAN": [{"eV_higher": 0.04, "net_spin_moment_mu_B": 0, "new_bonds_angstrom": {"O195–Mg264": 1.95, "O210–Mg264": 1.95, "O236–Mg264": 1.96, "O243–Mg264": 1.95}, "broken_bonds_angstrom": {"Zn37–O137": 2.96, "Hf150–O196": 2.99}}]}}], "to_add_to_HSE06's_formation_energies_eV": {"with Hf from amorphous HfO₂ that is in equilibrium with the element O": -10.39}, "charges_tried_and_not_held": {"r²SCAN": {"+4": "a hole lay in the stack's own filled states, wholly or in part", "+3": "a hole lay in the stack's own filled states, wholly or in part"}}, "agreement_of_the_functionals": {"formation_energies_of_one_sign": "5 of 5"}, "run_times": ["r²SCAN relaxation in our DFT code, 33 runs (263 atoms): 108 to 1,915 s each on 16 vCPUs (AMD EPYC, Intel Xeon, Intel Xeon 6975P-C).", "search of the defect's forms with the learned potential PET-MAD, 2 runs (263 atoms): 259 to 349 s each on 16 vCPUs (AMD EPYC).", "r²SCAN single point with a search for lower states in our DFT code, 7 runs (263 atoms): 173 to 619 s each on 32 vCPUs (AMD EPYC, Intel Xeon).", "r²SCAN rough single points on the proposed forms in our DFT code, 6 runs (263 atoms): 148 to 526 s each on 16 vCPUs (AMD EPYC, AMD EPYC 9755, Intel Xeon).", "relaxations with a learned potential, and not DFT, 8 runs (263 atoms): 6 to 20 s each on one shared H100.", "HSE06 relaxation in our DFT code, 2 runs (263 to 526 atoms): 42 to 44 s each on one H200.", "HSE06 single point with a search for lower states in our DFT code (263 atoms): 1,211 s on 32 vCPUs (AMD EPYC).", "HSE06 relaxation in our DFT code, 7 runs (263 atoms): 480 to 1,728 s each on 32 vCPUs (AMD EPYC, Intel Xeon).", "HSE06 relaxation in our DFT code, 7 runs (263 to 526 atoms): 62 to 157 s each on one H100.", "HSE06 single point with a search for lower states in our DFT code, 9 runs (263 atoms): 64 to 187 s each on one H100.", "HISS single point with a search for lower states in our DFT code, 5 runs (263 atoms): 83 to 104 s each on one H100.", "HISS single point with a search for lower states in our DFT code (263 atoms): 1,617 s on 32 vCPUs (AMD EPYC).", "TASK single point with a search for lower states in our DFT code, 5 runs (263 atoms): 19 to 23 s each on one H100.", "TASK single point with a search for lower states in our DFT code (263 atoms): 174 s on 32 vCPUs (AMD EPYC).", "r²SCAN relaxation in our DFT code (263 atoms): 24 s on one H100."]}